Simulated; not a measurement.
{"formula": "AgCu(BF4)2", "space_group": "P-3m1", "property": "lattice thermal conductivity", "of": {"temperature_K": 300}, "method": {"name": "harmonic phonons by finite displacements in r²SCAN", "program": "Our DFT code for the forces and phonopy 4.13 for the interpolation, with our own scripts for the force constants and sums", "known_error": "In our tests of r²SCAN, 11 of 136 crystals with a measured structure had an imaginary mode, and in 7 crystals whose lowest mode was at 20i to 73i cm⁻¹, VASP's lay within 9 cm⁻¹ of it."}, "notes": ["The remaining notes are on the crystal's structure and ground state.", "r²SCAN puts Cu's and Ag's filled d levels too high, so such a compound's gap is typically 1 to 2 eV too narrow, and can close."], "caution": "Some of these results are doubtful; see the notes after them.", "structure": {"cell": {"a": 5.101, "c": 7.027}, "sites": [["Ag", "1a", 0, 0, 0], ["Cu", "1b", 0, 0, 0.5], ["B", "2d", "1/3", "2/3", 0.2135], ["F", "2d", "1/3", "2/3", 0.0163], ["F", "6i", 0.1833, 0.8167, 0.2811]], "relaxed_in": "r²SCAN", "starting_structure": "a calculated one from the Alexandria database"}, "values": {"conductivity_W_per_m_K": null}, "ground_state": {"method": "r²SCAN", "program": "our DFT code", "energy_above_hull_meV_per_atom": 65, "magnetic_order": "none"}, "notes_on_the_results": {"notes": ["No conductivity was calculated, since the Boltzmann equation needs every phonon to be real.", "There are imaginary modes at 4 of the 4 wavevectors that were calculated. The lowest calculated mode is 42i cm⁻¹ at Γ. It has 100% of its kinetic energy on F, and moves the atoms mostly perpendicular to c. F moves furthest. So the crystal would distort at 0 K, unless zero-point motion prevents it. Heat can make such a structure stable, which harmonic phonons can't show."]}, "run_times": {"this_property": ["Our DFT code, r²SCAN single point, 13 runs (12 atoms, 144 k-points): 8 to 19 s each on 4 vCPUs (AMD EPYC), summing to 3.4 min.", "Our DFT code, r²SCAN single point, 29 runs (24 atoms, 72 k-points): 9 to 22 s each on 16 vCPUs, summing to 6.2 min.", "Our DFT code, r²SCAN DFPT permittivity and Born charges with their ground state (12 atoms, 144 k-points, further k-points of its own for the field's response): 23 s on 16 vCPUs (AMD EPYC).", "phonopy, phonon spectrum and thermal properties from given force constants (12 atoms): 9 s on 4 vCPUs (Intel Xeon).", "phonopy, phonon density of states from given force constants (12 atoms): 4 s on 4 vCPUs (Intel Xeon).", "Together these used 2.0 vCPU-hours."]}}